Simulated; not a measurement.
{"formula": "Na2Sb4O7", "space_group": "C2/c", "property": "refractive index and optical absorption", "method": {"name": "r²SCAN by independent particles, moved to HSE06's gap, without excitons, local fields, phonons or spin–orbit coupling", "program": "dft", "known_error": "In our tests on 54 crystals with direct gaps over 1.2 eV, it missed the refractive index measured below the gap by 3% on average, while Abbe numbers were about a quarter too high, and absorption near the edge was often only half the measured."}, "notes": ["If p, d or f levels of Sb form a band edge, spin–orbit coupling mixes them, which can brighten a weak or forbidden transition, though not one that parity forbids, and can shrink the spread between polarisations.", "Coordinates of k are in the reciprocal axes of the conventional cell.", "The remaining notes are on the crystal's structure and ground state.", "The gap in r²SCAN is typically 20 to 30% too narrow, by our tests."], "values": {"refractive_index_at_long_wavelengths": 1.94, "electronic_permittivity": 3.76, "refractive_index_at_589_nm": 2.0, "refractive_index_at_589_nm_by_polarisation": {"nearly perpendicular to the bc plane": 1.94, "at 7° from c": 2.03, "along b": 2.04}, "birefringence_at_long_wavelengths": 0.093, "birefringence_at_589_nm": 0.104, "abbe_number": 20, "onset_of_direct_absorption_at_1_per_μm_eV": 4.36, "onset_above_band_gap_eV": 0.32, "onset_of_direct_absorption_at_10_per_μm_eV": 4.61, "direct_absorption_at_589_nm_per_μm": 0, "efficiency_of_an_ideal_solar_cell_0.5_μm_thick_by_direct_absorption_percent": 0.0}, "structure": {"cell": {"a": 11.259, "b": 16.712, "c": 5.688, "beta": 117}, "sites": [["Na", "8f", 0.0801, 0.0931, 0.0731], ["Sb", "8f", 0.1421, 0.2453, 0.682], ["Sb", "8f", 0.214, 0.4318, 0.2758], ["O", "4e", 0, 0.8044, 0.25], ["O", "8f", 0.1357, 0.1357, 0.4932], ["O", "8f", 0.2067, 0.3158, 0.0422], ["O", "8f", 0.1935, 0.0131, 0.8996]], "relaxed_in": "r²SCAN", "starting_structure": "a measured one from the Crystallography Open Database"}, "ground_state": {"method": "r²SCAN", "program": "dft", "energy_above_hull_meV_per_atom": 0, "magnetic_order": "none"}, "notes_on_the_results": {"notes": ["Every transition is moved up by 0.66 eV, which makes the least direct gap 4.25 eV, as in HSE06. The band gap in HSE06 is 4.04 eV, and without phonons nothing is absorbed between the two.", "The transition across r²SCAN's least direct gap, at a point near k = (0.63, 0.09, −0.52), is weak: its Kane energy 2|p|²/m is 0.02 eV, as a mean over polarisations. The first transition at that point whose mean Kane energy is 1 eV or more lies 0.66 eV higher.", "Some polarisation reaches 1 per μm at 4.34 eV, and at 4.43 eV all of them do, a spread of 0.09 eV. The first polarisation lies at 41° from a and the last at 26° from c, 78° apart.", "Up to 11 eV, the mean ε₂, smoothed by 0.1 eV, has a peak of 5.4 at 5.1 eV.", "The onsets share the error of HSE06's gap. In our tests on crystals other than halides to which it gave 4 to 6 eV, HSE06 missed 14 measured band gaps by 0.4 eV on average, nearly always too narrow, and 28 edges of absorption by as much, either way."]}, "run_times": {"this_property": ["HSE06 single point with band energies (26 atoms, 18 k-points, bands at 6 k-points): 56 s on 16 vCPUs (AMD EPYC).", "r²SCAN single point with independent-particle optics, 2 runs (26 atoms, 45 k-points): 16 s (1 k-point for the optics, 51 empty bands) and 6.2 min (94 empty bands, k·p interpolation between the k-points) on 16 vCPUs (AMD EPYC).", "Together these used 2.0 vCPU-hours."]}}